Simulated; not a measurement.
{"formula": "BaCu2(PO4)2", "space_group": "P-1", "property": "a calculation that gave no result", "of": {"calculation": "magnetocrystalline anisotropy", "settings": {"functional": "r2SCAN", "self-consistent": false}}, "method": {"name": "magnetocrystalline anisotropy, for the crystal as relaxed in r²SCAN+U (U = 3 eV on Cu)", "program": "dft"}, "notes": ["The remaining notes are on the crystal's structure and ground state.", "In our tests on ten oxides and oxychlorides of divalent Cu, the gap in r²SCAN with a U missed measured ones by 0.4 eV on average, and was from 1.0 too narrow to 0.4 too wide.", "r²SCAN+U can choose the wrong magnetic order, or give one to a crystal that really has none.", "With a U, an order of the d orbitals can distort a crystal far more than it really does."], "structure": {"cell": {"a": 4.758, "b": 4.821, "c": 8.106, "alpha": 87.58, "beta": 75.4, "gamma": 63.53}, "sites": [["Ba", "1a", 0, 0, 0], ["Cu", "2i", 0.3281, 0.8142, 0.4903], ["P", "2i", 0.1768, 0.3987, 0.2751], ["O", "2i", 0.1442, 0.7193, 0.326], ["O", "2i", 0.1581, 0.6036, 0.668], ["O", "2i", 0.3, 0.3355, 0.0826], ["O", "2i", 0.4228, 0.135, 0.3609]], "relaxed_in": "r²SCAN+U (U = 3 eV on Cu)", "starting_structure": "a calculated one from the Open Quantum Materials Database"}, "ground_state": {"method": "r²SCAN+U", "program": "dft", "energy_above_hull_meV_per_atom": 1, "magnetic_order": "antiferromagnetic"}, "notes_on_the_results": {"notes": ["The anisotropy is not settled, since second variation couldn't be solved, and self-consistent runs alone aren't made for an order of so low a symmetry. The finest k-mesh has 75 points, with a smearing of 0.05 eV.", "The remaining notes are on the crystal's structure and ground state.", "The crystal's relaxation began in space group R-3 with 13 atoms in the primitive cell, and didn't keep that symmetry."]}, "run_times": {"this_calculation": ["r²SCAN single point with force-theorem magnetic anisotropy, stopped by an error (13 atoms, 75 k-points, spin-polarised): 23 s on 16 vCPUs (AMD EPYC).", "r²SCAN single point (13 atoms, 75 k-points, spin-polarised): 15 s on 16 vCPUs (AMD EPYC).", "pymatgen, Ewald sums of magnetic dipoles: 2 s on 4 vCPUs (Intel Xeon).", "Together these used 10 vCPU-minutes."]}}